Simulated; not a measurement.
{"formula": "MnCuGa", "space_group": "P-62m", "property": "orbital make-up of the electronic states", "method": {"name": "r²SCAN, with Löwdin's projections of the states", "program": "our DFT code", "known_error": "In our tests on 61 crystals, our DFT code and VASP agreed within 0.05 eV on a centre and 1 point on a share nine times in ten, but another choice of orbitals often changes a share by 10 to 60% of itself, and typically moves a centre by 0.1 eV, or by 0.3 for an early metal's d and 0.7 for a metal's p."}, "notes": ["Our DFT code projects the states on free atoms' orbitals, made orthogonal by Löwdin's method, and our own script averages over energy, so counts and shares are approximate.", "A shell's centre is the mean energy of the middle 80% of its filled states, over all its element's atoms, and its marks are the means around their 10% and 90% points. Its count includes its share of the bonds, so a formally empty shell has one too.", "Energies are from the Fermi level, and states are counted down to −12 eV, or −17 for Ga 4s and Ga 4p. A shell may have gaps between its marks, so its centre is a mean and needn't be a level. Weight in a distant band can pull a mark far out, and the centre too.", "Densities of states are of both spins, and are converged to about 5%, except beside narrow peaks and in dips. Those at the Fermi level are averaged over about 0.1 eV, so beside a steep edge they take in its tail.", "The rest of the states lies in shells that aren't named, such as most elements' outer s, or in no orbital, as between the atoms. Most metals' empty p shells aren't projected on, so their neighbours' counts and shares take in part of that weight.", "The remaining notes are on the crystal's structure and ground state.", "r²SCAN can give a metal moments that are too large, or that the real one lacks, and can choose the wrong order.", "r²SCAN's large moments on Mn made several metals' volumes over 5% too large in our tests."], "caution": "The crystal's structure or ground state is in some doubt; see the notes after the results.", "values": {"filled_shells": {"Mn 3d": {"electrons_per_atom": 5.6, "centre_eV": -3.16, "lower_mark_eV": -4.8, "upper_mark_eV": -1.3}, "Cu 3d": {"electrons_per_atom": 9.7, "centre_eV": -3.65, "lower_mark_eV": -4.7, "upper_mark_eV": -2.5}, "Ga 4s": {"electrons_per_atom": 1.3, "centre_eV": -7.14, "lower_mark_eV": -9.9, "upper_mark_eV": -2.0}, "Ga 4p": {"electrons_per_atom": 2.8, "centre_eV": -3.75, "lower_mark_eV": -7.6, "upper_mark_eV": -0.9}}, "states_at_the_fermi_level_per_eV_per_atom": 0.37, "mean_states_per_eV_per_atom_in_ranges_from_the_fermi_level": {"−1.5 to 0 eV": 0.4, "−0.3 to 0 eV": 0.39, "0 to 0.3 eV": 0.38, "0 to 1.5 eV": 0.47}, "shares_at_the_fermi_level_percent": {"Mn 3d": 46, "Ga 4p": 25, "Cu 3d": 9, "Ga 4s": 4, "the rest": 16}, "states_at_the_fermi_level_per_eV_per_atom_of_its_element": {"Mn 3d": 0.51, "Cu 3d": 0.099, "Ga 4s": 0.049, "Ga 4p": 0.28}}, "structure": {"cell": {"a": 7.045, "c": 2.88}, "sites": [["Mn", "3f", 0.3699, 0, 0], ["Cu", "1a", 0, 0, 0], ["Cu", "2d", "1/3", "2/3", 0.5], ["Ga", "3g", 0.7035, 0, 0.5]], "relaxed_in": "r²SCAN", "starting_structure": "a calculated one from the Alexandria database"}, "ground_state": {"method": "r²SCAN", "program": "our DFT code", "energy_above_hull_meV_per_atom": 32, "magnetic_order": "antiferromagnetic"}, "notes_on_the_results": {"notes": ["Within 1.5 eV of the Fermi level the density of states, per eV and atom and averaged over about 0.1 eV, is highest (0.76) at the upper end of that range. Within 1.5 eV of the Fermi level it is lowest (0.31) at −0.80 eV.", "The remaining notes are on the crystal's structure and ground state.", "The crystal lies 32 meV per atom above another structure of this formula, one from Alexandria in space group P6_3/mmc.", "In its magnetic order, a distortion strains the crystal by up to 0.3% and shifts atoms by up to 0.02 Å, which is averaged out in the structure that is given."]}, "run_times": {"this_property": ["Our DFT code, r²SCAN single point with density of states (18 atoms, 180 k-points, 1,380-point k-mesh for the density of states, spin-polarised): 6.5 min on 16 vCPUs (Intel Xeon)."]}}